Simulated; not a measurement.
{"formula": "ScTa(PO4)2(SO4)", "space_group": "Cc", "property": "refractive index and optical absorption", "method": {"name": "r²SCAN by independent particles, moved to HSE06's gap, without excitons, local fields, phonons or spin–orbit coupling", "program": "dft", "known_error": "In our tests on 54 crystals with direct gaps over 1.2 eV, it missed the refractive index measured below the gap by 3% on average, while Abbe numbers were about a quarter too high, and absorption near the edge was often only half the measured."}, "notes": ["The onsets share the error of HSE06's gap. In our tests on 35 oxides of early transition metals to which it gave over 4 eV, HSE06's gap was always wider than the measured one, mostly an edge of absorption, by 1.0 eV on average.", "Coordinates of k are in the reciprocal axes of the conventional cell.", "The remaining notes are on the crystal's structure and ground state.", "In a wide-gap oxide of Ti, V, Nb, Ta, Mo or W, the gap in r²SCAN is typically 0 to 15% below the measured edge of absorption, by our tests."], "structure": {"cell": {"a": 15.18, "b": 8.751, "c": 9.067, "beta": 124.71}, "sites": [["Sc", "4a", -0.0054, 0.2489, -0.0081], ["Ta", "4a", 0.2143, 0.2593, 0.6401], ["P", "4a", 0.1087, 0.4689, 0.8177], ["P", "4a", 0.4621, 0.3881, 0.8112], ["S", "4a", 0.2474, 0.0949, 0.3266], ["O", "4a", 0.0345, 0.4352, 0.1575], ["O", "4a", 0.0551, 0.3591, 0.8687], ["O", "4a", 0.067, 0.1875, 0.4737], ["O", "4a", 0.1511, 0.1647, 0.1777], ["O", "4a", 0.1889, 0.4257, 0.4818], ["O", "4a", 0.1835, 0.3763, 0.7812], ["O", "4a", 0.256, 0.1181, 0.4972], ["O", "4a", 0.2424, 0.0745, 0.7995], ["O", "4a", 0.3404, 0.1532, 0.3374], ["O", "4a", 0.3662, 0.3038, 0.7968], ["O", "4a", 0.4594, 0.4455, 0.3478], ["O", "4a", 0.453, 0.3607, 0.6402]], "relaxed_in": "r²SCAN", "starting_structure": "a calculated one from the Materials Project"}, "values": {"refractive_index_at_long_wavelengths": 1.68, "electronic_permittivity": 2.81, "refractive_index_at_589_nm": 1.7, "refractive_index_at_589_nm_by_polarisation": {"at 15° from c": 1.7, "along b": 1.7, "at 20° from a": 1.71}, "birefringence_at_long_wavelengths": 0.011, "birefringence_at_589_nm": 0.013, "abbe_number": 37, "onset_of_direct_absorption_at_1_per_μm_eV": 5.21, "onset_above_band_gap_eV": 0.28, "onset_of_direct_absorption_at_10_per_μm_eV": 5.36, "direct_absorption_at_589_nm_per_μm": 0, "efficiency_of_an_ideal_solar_cell_0.5_μm_thick_by_direct_absorption_percent": 0.0}, "ground_state": {"method": "r²SCAN", "program": "dft", "energy_above_hull_meV_per_atom": 17, "magnetic_order": "none"}, "notes_on_the_results": {"notes": ["Every transition is moved up by 1.15 eV, which makes the least direct gap 4.93 eV, as in HSE06. That is also its band gap.", "The transition across r²SCAN's least direct gap, at the zone-boundary point k = (1, 0, 0), is weak: its Kane energy 2|p|²/m is 0.05 eV, as a mean over polarisations. The first transition at that point whose mean Kane energy is 1 eV or more lies 2.39 eV higher.", "Some polarisation reaches 1 per μm at 4.96 eV, and at 5.23 eV all of them do, a spread of 0.28 eV. The first polarisation lies at 9° from c and the last nearly perpendicular to the ab plane, 50° apart. In between, the strongest absorption falls back to 1.0 per μm, at 5.18 eV.", "Up to 12 eV, the mean ε₂, smoothed by 0.1 eV, has peaks of 2.3 at 6.0 eV and 2.7 at 7.6 eV."]}, "run_times": {"this_property": ["HSE06 single point with band energies (34 atoms, 16 k-points, bands at 4 k-points): 76 s on 16 vCPUs (AMD EPYC).", "r²SCAN single point with independent-particle optics, 2 runs (34 atoms, 45 k-points): 2.2 min (1 k-point for the optics, 80 empty bands) and 32 min (125 empty bands, k·p interpolation between the k-points) on 4 vCPUs (Intel Xeon).", "Together these used 2.6 vCPU-hours."]}}